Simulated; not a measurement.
{"formula": "GaAl3N4", "space_group": "P-43m", "property": "electric field gradients and quadrupole couplings", "method": {"name": "r²SCAN", "program": "dft", "known_error": "In our tests on 74 crystals, 83 quadrupole couplings of various elements lay typically 10% from the measured ones, and within 25% four times in five, though small ones can be far off."}, "notes": ["The gradients are for atoms at rest. Vzz is the tensor's principal value of largest size. A coupling is the size of eQVzz/h, for the isotope's tabulated quadrupole moment Q (Stone, IAEA, INDC(NDS)-0833, 2021).", "The remaining notes are on the crystal's structure and ground state.", "The gap in r²SCAN is typically 20 to 30% too narrow, by our tests."], "caution": "The crystal's structure or ground state is in some doubt; see the notes after the results.", "structure": {"cell": {"a": 4.401}, "sites": [["Ga", "1a", 0, 0, 0], ["Al", "3c", 0, 0.5, 0.5], ["N", "4e", 0.2555, 0.2555, 0.2555]], "relaxed_in": "r²SCAN", "starting_structure": "a calculated one from the Open Quantum Materials Database"}, "values": {"sites": {"Ga": {"Vzz_1e21_V_per_m2": 0.0}, "Al": {"Vzz_1e21_V_per_m2": -0.42, "asymmetry": 0.0, "Vzz_axis": "along ⟨100⟩", "isotope": "27Al", "quadrupole_coupling_size_MHz": 1.48, "highest_NQR_line_MHz": 0.445}, "N": {"Vzz_1e21_V_per_m2": 1.81, "asymmetry": 0.0, "isotope": "14N", "quadrupole_coupling_size_MHz": 0.896, "highest_NQR_line_MHz": 0.672}}}, "ground_state": {"method": "r²SCAN", "program": "dft", "energy_above_hull_meV_per_atom": 20, "magnetic_order": "none"}, "notes_on_the_results": {"notes": ["Among the atoms of Al, Vzz lies along 3 different directions.", "By Löwdin's projections, Al's p orbital along the axis of Vzz holds 0.45 electrons, and the two across it 0.44 each on average. These counts move charge from anions to cations, so they compare only between sites with like neighbours, and to about 0.03 electron. In our tests an imbalance of under 0.2 electron followed the gradient poorly.", "The remaining notes are on the crystal's structure and ground state.", "Another structure of this formula, one from Alexandria in space group Pmn2_1, lies 18 meV per atom below the crystal."]}, "run_times": {"this_property": ["r²SCAN single point with electric field gradients (8 atoms, 500 k-points): 4 s on 4 vCPUs (AMD EPYC).", "r²SCAN single point (8 atoms, 500 k-points): 5 s on 4 vCPUs (AMD EPYC).", "Together these used 36 vCPU-seconds."]}}